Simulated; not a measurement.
{"formula": "La2ScGa2", "space_group": "C2/m", "property": "magnetic ground state among collinear orders", "method": {"name": "r²SCAN", "program": "dft", "known_error": "On metals with no moment on V to Ni or in an f shell in our tests, it told rightly whether a magnet has a net moment or is an antiferromagnet in 4 of 7, gave moments to 7 of 18 that have no magnetic order, and made weak magnets' moments several times too large. Its competing phases and elements may have used any of our builds. Put on one zero, their energies agreed within 0.13 meV per atom in nine of ten, but about one magnetic run in fifty ended in another state."}, "notes": ["The moments are spins alone, and a site's is that within a sphere whose radius is about 0.4 of its atom's shortest bond.", "A label such as La2 counts that element's sites, in the structure's order.", "The polarisation is averaged over about 0.1 eV.", "r²SCAN can give a metal moments that are too large, or that the real one lacks, and can choose the wrong order."], "caution": "Some of these results are doubtful; see the notes after them.", "structure": {"cell": {"a": 12.229, "b": 4.546, "c": 11.29, "beta": 119.15}, "sites": [["La", "4i", 0.0133, 0, 0.1832], ["La", "4i", 0.1852, 0, 0.5978], ["Sc", "4i", 0.2769, 0, 0.1259], ["Ga", "4i", 0.374, 0, 0.939], ["Ga", "4i", 0.496, 0, 0.6125]], "relaxed_in": "r²SCAN", "starting_structure": "a calculated one from the Alexandria database"}, "values": {"magnetic_order": "ferromagnetic", "kind_of_order_is_decided_in_this_method": true, "net_moment_μB_per_formula_unit": 0.39, "magnetisation_T": 0.033, "site_moments_μB": {"La2": 0.15, "Sc": -0.05}, "spin_polarisation_at_fermi_level_percent": 20, "list_of_orders": [{"order": "parallel spins", "energy_meV_per_magnetic_atom": 0}, {"order": "spins opposed in half of the La2–La2 pairs at 3.96 Å and none at 8.58 Å", "energy_meV_per_magnetic_atom": 6.8}, {"order": "spins opposed in all of the La2–La2 pairs at 3.96 Å and none at 8.58 Å", "energy_meV_per_magnetic_atom": 8.5}, {"order": "spins opposed in none of the La2–La2 pairs at 3.96 Å and all at 8.58 Å", "energy_meV_per_magnetic_atom": 9.8}]}, "ground_state": {"method": "r²SCAN", "program": "dft", "energy_above_hull_meV_per_atom": 32}, "notes_on_the_results": {"notes": ["By their coarse meshes of k-points, the list's energies can be several meV off.", "This is the lowest state found from 14 collinear starts. The list's distances and energies, per magnetic atom, are from rougher runs with fewer k-points, on the structure relaxed from parallel spins. With the full k-points, and relaxed only where that promised a gain, the best other state lies 6.5 meV per magnetic atom higher. The list leaves out further states, from +17.2 up. The atoms that count as magnetic here are half of the La."]}}